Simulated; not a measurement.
{"formula": "ScSe2", "space_group": "C2/m", "property": "Seebeck coefficient against doping and temperature", "of": {"carriers": "holes"}, "method": {"name": "Boltzmann equation at a constant relaxation time, on HSE06's bands with spin–orbit coupling, as our own script fitted them to its levels and r²SCAN's", "program": "The DFT code and BoltzTraP2 26.3.1", "known_error": "In our only tests with gaps over 1 eV in r²SCAN, on three oxides and TiCoSb, whose gaps reach 2.2 eV, it fell short of all 14 measured coefficients, typically by a third."}, "notes": ["Each mass is that of one parabolic band with as many holes and the same conductivity or Seebeck coefficient.", "The values without an axis are for grains of all orientations side by side. In so low a symmetry the axes are the conductivity's principal ones, which are found anew at each doping and temperature.", "While one sign of carrier conducts, the coefficient depends on how the relaxation time changes with energy, and not on its length. The second set of values has scattering in proportion to the density of states, which in doped crystals missed measurements by more, nearly always falling short, and sometimes had the wrong sign.", "Doping only moves the Fermi level in the static crystal's bands, which is crude at 10²¹ per cm³. Phonon drag and polarons are left out, and whether the crystal can be so doped or so heated isn't calculated.", "The remaining notes are on the crystal's structure and ground state.", "The gap in r²SCAN is typically 20 to 30% too narrow, by our tests."], "caution": "Some of these results are doubtful; see the notes after them.", "values": {"net_doping_per_cm3": [1e+18, 1e+19, 1e+20, 1e+21], "seebeck_coefficient_microvolt_per_K": {"300 K": [595, 397, 206, 79], "600 K": [695, 497, 303, 133], "900 K": [751, 552, 356, 171]}, "seebeck_coefficient_with_scattering_by_density_of_states_microvolt_per_K": {"300 K": [551, 354, 161, 34], "600 K": [634, 436, 241, 85], "900 K": [691, 493, 297, 123]}, "seebeck_coefficient_by_axis_microvolt_per_K": {"best conducting": {"300 K": [583, 385, 194, 70], "600 K": [680, 482, 287, 122], "900 K": [736, 538, 341, 159]}, "second": {"300 K": [610, 412, 221, 85], "600 K": [709, 511, 315, 138], "900 K": [759, 561, 364, 175]}, "third": {"300 K": [635, 437, 243, 98], "600 K": [734, 536, 339, 155], "900 K": [783, 585, 387, 196]}}, "conductivity_over_relaxation_time_1e18_per_ohm_m_s": {"300 K": [0.029, 0.29, 2.9, 24], "600 K": [0.026, 0.26, 2.5, 23], "900 K": [0.023, 0.23, 2.3, 21]}, "conductivity_over_relaxation_time_by_axis_1e18_per_ohm_m_s": {"best conducting": {"300 K": [0.059, 0.59, 5.6, 40], "600 K": [0.046, 0.46, 4.5, 37], "900 K": [0.038, 0.38, 3.8, 33]}, "second": {"300 K": [0.019, 0.19, 1.9, 19], "600 K": [0.019, 0.19, 1.9, 18], "900 K": [0.018, 0.18, 1.8, 17]}, "third": {"300 K": [0.0098, 0.098, 1.0, 13], "600 K": [0.012, 0.12, 1.2, 13], "900 K": [0.013, 0.13, 1.3, 13]}}, "undoped_seebeck_coefficient_microvolt_per_K": {"900 K": -217}, "undoped_seebeck_coefficient_with_scattering_by_density_of_states_microvolt_per_K": {"900 K": -605}, "undoped_seebeck_coefficient_by_axis_microvolt_per_K": {"best conducting": {"900 K": -312}, "second": {"900 K": -150}, "third": {"900 K": -31}}, "undoped_conductivity_over_relaxation_time_1e18_per_ohm_m_s": {"900 K": 0.00011}, "undoped_conductivity_over_relaxation_time_by_axis_1e18_per_ohm_m_s": {"best conducting": {"900 K": 0.00018}, "second": {"900 K": 7.8e-05}, "third": {"900 K": 6.4e-05}}, "undoped_carriers_of_each_sign_per_cm3": {"900 K": 1900000000000000.0}, "fermi_level_below_the_valence_band_top_eV": {"300 K": [-0.12, -0.06, 0.01, 0.14], "600 K": [-0.29, -0.17, -0.05, 0.12], "900 K": [-0.49, -0.31, -0.13, 0.08]}, "conductivity_mass_in_electron_masses": {"300 K": [0.96, 0.97, 0.99, 1.2], "600 K": [1.1, 1.1, 1.1, 1.2], "900 K": [1.2, 1.2, 1.2, 1.3]}, "seebeck_mass_in_electron_masses": {"300 K": [2.2, 2.2, 2.2, 2.7], "600 K": [2.4, 2.4, 2.4, 2.6], "900 K": [2.4, 2.4, 2.5, 2.5]}, "highest_power_factor_over_relaxation_time_1e10_W_per_m_K2_s": {"300 K": 15, "600 K": 40, "900 K": 61}, "doping_at_that_power_factor_per_cm3": {"300 K": 9e+20, "600 K": 9e+20, "900 K": 1e+21}, "seebeck_coefficient_at_that_power_factor_microvolt_per_K": {"300 K": 83, "600 K": 140, "900 K": 171}, "with_a_coefficient_of_at_least_100_microvolt_per_K": {"highest_power_factor_over_relaxation_time_1e10_W_per_m_K2_s": {"300 K": 14}, "doping_at_that_power_factor_per_cm3": {"300 K": 6e+20}, "seebeck_coefficient_at_that_power_factor_microvolt_per_K": {"300 K": 100}}, "gap_of_these_bands_eV": 1.9}, "structure": {"cell": {"a": 9.176, "b": 4.151, "c": 7.324, "beta": 95.02}, "sites": [["Sc", "4i", 0.1823, 0, 0.2171], ["Se", "4i", 0.1299, 0, 0.8503], ["Se", "4i", 0.3815, 0, 0.548]], "relaxed_in": "r²SCAN", "starting_structure": "a calculated one from the Alexandria database"}, "ground_state": {"method": "r²SCAN", "program": "dft", "energy_above_hull_meV_per_atom": 98, "magnetic_order": "none"}, "notes_on_the_results": {"notes": ["The bands are r²SCAN's, corrected by a fit to HSE06's own levels at 55 k-points. Near the edges the fit misses a point that is left out of it by about 3 meV, on average.", "The bands have a gap of 1.90 eV, against a gap of 1.35 eV in r²SCAN with spin–orbit coupling.", "Within 0.3 eV of their top, the valence bands have maxima at the zone-boundary point k = (1, 0, −0.5) (one valley), at Γ (one valley, 0.11 eV lower) and at a point near k = (1, 0.06, −0.5) (2 valleys, 0.24 eV lower). Here k is in the reciprocal axes of the conventional cell. Valleys with a barrier of under 15 meV between them count as one. Where two bands cross, the interpolation can make the crossing look like a valley.", "The sums count the calculated bands' states within 1.2 eV of the band edges, with BoltzTraP2's limit on the Fermi function's argument (fd._FD_XMAX) set to 60. For the second set, our script finds the mean squared velocity at each energy in bins of 0.005 meV, on up to eight randomly shifted k-meshes.", "BoltzTraP2 interpolated the bands from 608 k-points that symmetry leaves distinct, and misses further points near the edges by about 1 meV. As a check, the sums were repeated with those further points in the interpolation, with other random shifts. That changes the given tables of Seebeck coefficients and conductivities by 1% or less, with a coefficient's size taken as at least 86 μV/K and at most 500.", "The undoped values hang on the gap, and the coefficient above all on the assumption that electrons and holes have the same relaxation time. At 900 K they hold only for a perfect crystal, since a real one's defects can outnumber so few carriers. At 300 and 600 K so few carriers cross the gap that they aren't given.", "The highest power factor is sought among the dopings of 10¹⁷ to 10²¹ per cm³ that give the coefficient the carriers' own sign, and leave the Fermi level within 0.5 eV of the gap. At 900 K it is still rising at one of those limits. At 300 K its coefficient is under 100 μV/K in size, so the carriers' own conduction of heat would leave a poor thermoelectric.", "The remaining notes are on the crystal's structure and ground state.", "Another structure of this formula, one from Alexandria in space group C2/m too but with its atoms arranged differently, lies 40 meV per atom below the crystal."]}, "run_times": {"this_property": ["r²SCAN+SOC single point with band energies, 6 runs (6 atoms, 72 k-points): from 8 s (bands at 85 k-points) to 26 s (bands at 133 k-points) on 16 vCPUs, summing to 92 s.", "r²SCAN+SOC single point with band energies, 2 runs (6 atoms, 72 k-points): 18 s (bands at 4 k-points) and 22 s (bands at 12 k-points) on 4 vCPUs (Intel Xeon).", "Gaussian-process model of a hybrid's correction to the bands, 3 runs: 1 to 2 s each on 4 vCPUs (AMD EPYC), summing to 5 s.", "HSE06+SOC single point with band energies, 2 runs (6 atoms, 30 k-points, light settings): 49 s (bands at 19 k-points) and 70 s (bands at 24 k-points) on 16 vCPUs.", "BoltzTraP2, band interpolation and Boltzmann transport, 2 runs (6 atoms, 7 bands): 18 s (608 irreducible k-points) and 18 s (640 irreducible k-points) on 4 vCPUs (AMD EPYC).", "BoltzTraP2, band interpolation and search for valleys (6 atoms, 7 bands, 608 irreducible k-points): 6 s on 4 vCPUs (AMD EPYC).", "Together these used 62 vCPU-minutes."]}}